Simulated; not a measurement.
{"formula": "C14H8Cl4N2OS", "space_group": "P-1", "property": "relaxed structure and formation energy", "method": {"name": "r²SCAN+rVV10", "program": "dft", "known_error": "On molecular and organic crystals with hydrogen in our tests, none with a Hubbard U, it put 14 formation energies 0.1 eV per atom below their measured enthalpies, and made volumes 5% too small, on average. Its competing phases and elements may have used any of our builds. Put on one zero, their energies agreed within 0.13 meV per atom in nine of ten, but about one magnetic run in fifty ended in another state."}, "notes": ["The hull is built from a list of measured and predicted phases of these elements, in the same method. Most of those were relaxed by a learned potential and then loosely by DFT, which in a few left the potential's cell as it was.", "The formation energy leaves out zero-point energy, which matters with so much hydrogen, and in our tests those of compounds rich in N–H bonds lay 0.06 to 0.19 eV per atom below their measured enthalpies.", "The cohesive energy is relative to free atoms, and not to free molecules.", "An organic compound can lie far above the hull and still keep, since its bonds change only over high barriers.", "The groups are judged by their atoms' distances, and leave out bonds to metals.", "A label such as C1 counts that element's sites, in the structure's order.", "The formation energy is relative to graphite, H₂ molecules, O₂ molecules, N₂ molecules, orthorhombic S₈ and Cl₂ molecules.", "Our list of phases has no other structure of this formula, so none was compared.", "In a crystal of molecules, the gap in r²SCAN+rVV10 was typically 35 to 45% narrower than by G₀W₀ in our tests."], "structure": {"cell": {"a": 6.906, "b": 10.769, "c": 10.792, "alpha": 99.6, "beta": 95.39, "gamma": 106.91}, "sites": [["C", "2i", 0.0081, 0.2537, 0.107], ["C", "2i", 0.0112, 0.0228, 0.3404], ["C", "2i", 0.0233, 0.3862, 0.151], ["C", "2i", 0.0321, 0.8665, 0.5988], ["C", "2i", 0.1202, 0.2363, 0.4828], ["C", "2i", 0.1465, 0.5737, 0.8807], ["C", "2i", 0.1715, 0.8369, 0.9615], ["C", "2i", 0.2082, 0.0134, 0.3644], ["C", "2i", 0.2169, 0.4821, 0.2278], ["C", "2i", 0.3176, 0.2285, 0.5021], ["C", "2i", 0.3275, 0.662, 0.9501], ["C", "2i", 0.3388, 0.7938, 0.9885], ["C", "2i", 0.3466, 0.6042, 0.4505], ["C", "2i", 0.3608, 0.1161, 0.4446], ["H", "2i", 0.0643, 0.4716, 0.3825], ["H", "2i", 0.0863, 0.3231, 0.5295], ["H", "2i", 0.1842, 0.8584, 0.6185], ["H", "2i", 0.1778, 0.9388, 0.9943], ["H", "2i", 0.4555, 0.6269, 0.9726], ["H", "2i", 0.4794, 0.8641, 0.0425], ["H", "2i", 0.4552, 0.3659, 0.6748], ["H", "2i", 0.5132, 0.1087, 0.4623], ["O", "2i", 0.3713, 0.5256, 0.1818], ["N", "2i", 0.202, 0.5142, 0.3546], ["N", "2i", 0.4752, 0.3327, 0.5839], ["S", "2i", 0.2913, 0.6238, 0.599], ["Cl", "2i", 0.1279, 0.4082, 0.8347], ["Cl", "2i", 0.1764, 0.0989, 0.7679], ["Cl", "2i", 0.2196, 0.2025, 0.1384], ["Cl", "2i", 0.2673, 0.8759, 0.2945]], "relaxed_in": "r²SCAN+rVV10", "before_relaxation": {"source": "a measured one from the Crystallography Open Database", "space_group": "P-1", "cell": {"a": 6.975, "b": 11.036, "c": 11.06, "alpha": 101.72, "beta": 94.83, "gamma": 106.93}, "sites": [["C", "2i", 0.0006, 0.2547, 0.1095], ["C", "2i", 0.0106, 0.0243, 0.3426], ["C", "2i", 0.0151, 0.3855, 0.1513], ["C", "2i", 0.0272, 0.8641, 0.5974], ["C", "2i", 0.1275, 0.2385, 0.4835], ["C", "2i", 0.153, 0.5766, 0.8817], ["C", "2i", 0.1768, 0.8375, 0.959], ["C", "2i", 0.2052, 0.0127, 0.3643], ["C", "2i", 0.2085, 0.4842, 0.2278], ["C", "2i", 0.322, 0.2276, 0.5017], ["C", "2i", 0.3331, 0.6669, 0.9513], ["C", "2i", 0.343, 0.7964, 0.9881], ["C", "2i", 0.3445, 0.6048, 0.4499], ["C", "2i", 0.36, 0.1145, 0.444], ["H", "2i", 0.0846, 0.4716, 0.377], ["H", "2i", 0.1007, 0.3145, 0.5254], ["H", "2i", 0.1594, 0.8569, 0.6112], ["H", "2i", 0.185, 0.9265, 0.9854], ["H", "2i", 0.4462, 0.6398, 0.9728], ["H", "2i", 0.4652, 0.8587, 0.0341], ["H", "2i", 0.4655, 0.3544, 0.6634], ["H", "2i", 0.4916, 0.1068, 0.4589], ["O", "2i", 0.3573, 0.5305, 0.1815], ["N", "2i", 0.1976, 0.5144, 0.354], ["N", "2i", 0.4821, 0.3313, 0.585], ["S", "2i", 0.2946, 0.6243, 0.5973], ["Cl", "2i", 0.1363, 0.4129, 0.8365], ["Cl", "2i", 0.1816, 0.0985, 0.7631], ["Cl", "2i", 0.2115, 0.2061, 0.1443], ["Cl", "2i", 0.2569, 0.8728, 0.2944]]}}, "values": {"formation_energy_eV_per_atom": -0.111, "energy_above_hull_meV_per_atom": 272, "cohesive_energy_eV_per_atom": 5.02, "band_gap_eV": 3.0, "gap_is_direct": false, "least_direct_gap_eV": 3.01, "density_g_per_cm3": 1.75, "volume_Å3_per_atom": 12.47, "magnetic_order": "none", "covalent_groups_of_non_metals_per_formula_unit": {"C14H8Cl4N2OS": 1}, "dimensions_of_bonding": 0, "is_polar": false, "nearest_neighbours_Å": {"H–N": 1.02, "C–H": 1.08, "C–O": 1.22, "C–N": 1.34, "C–C": 1.38, "C–S": 1.68, "C–Cl": 1.72}, "neighbours": {"C1, C2, C6 and C8": "2 C at 1.38 to 1.40 Å (120 to 122° apart) and 1 Cl at 1.72 to 1.73 Å", "C3": "3 C (2 at 1.40 and 1 at 1.50 Å)", "C4, C5, C7, C11, C12 and C14": "1 H at 1.08 Å and 2 C at 1.38 to 1.39 Å (C–C–C 119 to 121°)", "C9": "1 O at 1.22 Å, 1 N at 1.38 Å and 1 C at 1.50 Å", "C10": "2 C at 1.39 Å and 1 N at 1.41 Å", "C13": "2 N at 1.34 and 1.38 Å (116° apart) and 1 S at 1.68 Å", "H1": "1 N at 1.03 Å, facing 1 S at 2.41 Å (N–H···S 167°)", "H2, H3, H4, H5, H6 and H8": "1 C at 1.08 Å", "H7": "1 N at 1.02 Å, facing 1 O at 1.85 Å (N–H···O 134°)", "O": "1 C at 1.22 Å", "N1 and N2": "1 H at 1.02 to 1.03 Å and 2 C at 1.34 to 1.41 Å (C–N–C 124 to 128°)", "S": "1 C at 1.68 Å", "Cl1, Cl2, Cl3 and Cl4": "1 C at 1.72 to 1.73 Å"}, "lowest_mixture_of_other_formulas": [{"formula": "C", "share_of_atoms": 0.439}, {"formula": "NH4Cl", "space_group": "P-43m", "share_of_atoms": 0.4, "formation_energy_eV_per_atom": -0.706, "structure_is_from": "the Materials Project"}, {"formula": "S2Cl2", "space_group": "Fdd2", "share_of_atoms": 0.067, "formation_energy_eV_per_atom": -0.269, "structure_is_from": "the Materials Project"}, {"formula": "CO2", "space_group": "Pa-3", "share_of_atoms": 0.05, "formation_energy_eV_per_atom": -1.384, "structure_is_from": "the Materials Project"}, {"formula": "C2Cl6", "space_group": "Pnma", "share_of_atoms": 0.044, "formation_energy_eV_per_atom": -0.301, "structure_is_from": "the Materials Project"}], "energy_above_that_mixture_meV_per_atom": 272}, "measured": ["Measured at 173 K: a = 6.975 Å, b = 11.036 Å, c = 11.060 Å, α = 101.72°, β = 94.83° and γ = 106.93° (Acta Crystallographica E, 2007; COD 2212709). The relaxed volume is 5.0% smaller. In the measured cell, the relaxed fractional coordinates put every atom but H within 0.13 Å of its measured place, and every H within 0.20 Å. A measured place of H is often rough, above all where it was found with X-rays, which hardly see H and put it too near the atom that it is bonded to."], "notes_on_the_results": {"notes": ["DFT reaches this structure both by itself and after a learned potential has taken the relaxation's first steps. No distortion of lower symmetry was looked for, except any that an order of spins or orbitals brings, so the crystal may be unstable against one.", "Its volume ends 5% smaller than in the measured structure from which it began. The calculation leaves out thermal and zero-point expansion.", "The strongest bonds, judged by their lengths, form separate C₁₄H₈ON₂SCl₄ groups, and the shortest contact between those is H–H at 2.30 Å. Between atoms other than H it is C–O at 3.14 Å.", "No moments survive from a start with parallel spins.", "The band gap is indirect, from the zone-boundary point k = (0.5, 0, −0.5) to the zone-boundary point k = (0, 0, 0.5). The least direct gap lies at the zone-boundary point k = (0, 0, 0.5). Here k is in the reciprocal axes of the conventional cell."]}, "run_times": {"relaxation_and_ground_state": ["The learned potential PET-MAD, first guess at the structure, which DFT may not use (60 atoms): 29 s on 4 vCPUs (Intel Xeon).", "r²SCAN+rVV10 single point, 2 runs (60 atoms, 12 k-points, spin-polarised): 10 to 30 s each on 16 vCPUs.", "r²SCAN+rVV10 relaxation, 4 runs (60 atoms): from 19 s (12 k-points, 8 steps) to 1.9 min (12 k-points, 13 steps) on 16 vCPUs, summing to 3.3 min.", "r²SCAN+rVV10 single point with band energies, 2 runs (60 atoms, 18 k-points): 28 s (bands at 84 k-points) and 40 s (bands at 46 k-points) on 16 vCPUs.", "Together these used 83 vCPU-minutes."]}}